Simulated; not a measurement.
{"formula": "Rb3Na3MnBr8", "space_group": "R-3m", "property": "magnetocrystalline anisotropy and orbital moments", "method": {"name": "r²SCAN with spin–orbit coupling, in the projected form, by second variation", "program": "dft", "known_error": "On insulators with first-row d³ or high-spin d⁵ ions in our tests, it missed the measured anisotropy by up to 0.35 meV per magnetic atom. On eight of those in the DFT code, second variation missed by up to 0.13 meV, which was half of that crystal's measured value, and gave the wrong sign for one with a tiny anisotropy. r²SCAN has no unique form for spins that can tilt. On 60 random magnets with small cells, in the DFT code but with older PAW data and coarser k-meshes, the spin–orbit part in its multicollinear form, which we trust less, differed from the projected form's by a median of 21%, and had the other sign for 6. In the projected form, second variation came within 10% of self-consistent runs for 56 of the 58 of those that had both."}, "notes": ["These values belong to the calculated collinear order, which may well not be the real one, and another order would have others.", "The anisotropy is for 0 K, and includes the dipolar energy. We haven't tested the orbital moments against measurements.", "The remaining notes are on the crystal's structure and ground state.", "In our tests on five chlorides and bromides, the gap in r²SCAN with a U was up to 1.5 eV too narrow.", "r²SCAN+U+rVV10 can choose the wrong magnetic order, or give one to a crystal that really has none."], "caution": "Some of these results are doubtful; see the notes after them.", "values": {"anisotropy_constant_MJ_per_m3": 0.0072, "anisotropy_energy_meV_per_magnetic_atom": 0.022, "easy_axis": "c", "direction_is_clear_of_the_known_error": false, "spin_magnetisation_T": 0.12, "orbital_moments_μB": {"spins along c": {"Mn": 0.012}, "spins along a": {"Mn": 0.012}}}, "structure": {"cell": {"a": 8.565, "c": 23.365}, "sites": [["Rb", "9d", 0.5, 0, 0.5], ["Na", "9e", 0.5, 0, 0], ["Mn", "3a", 0, 0, 0], ["Br", "6c", 0, 0, 0.2636], ["Br", "18h", 0.1537, 0.8463, 0.0651]], "relaxed_in": "r²SCAN+U+rVV10 (U = 1.7 eV on Mn)", "starting_structure": "a calculated one from the Alexandria database"}, "ground_state": {"method": "r²SCAN+U+rVV10", "program": "dft", "energy_above_hull_meV_per_atom": 43, "magnetic_order": "ferromagnetic", "kind_of_order_is_decided_in_this_method": false}, "notes_on_the_results": {"notes": ["Spin–orbit coupling is added to the collinear state by second variation. In r²SCAN the spin moments within atomic spheres are Mn 4.56 μB. This calculation leaves out the U, so its moments and gap differ from the ground state's. Without spin–orbit coupling, and on a rough k-mesh, the gap is about 3.7 eV.", "The easy axis comes out as c. Spins at right angles to it, along a, cost 0.0224 meV per magnetic atom more, so K = 0.0072 MJ/m³. K is less than semilocal functionals usually miss by in an insulator, so which direction is easier isn't settled.", "In meV per magnetic atom, the energy along a less that along c is made of +0.0240 from spin–orbit coupling in second variation and −0.0016 from the dipolar fields between the atoms (without a sample's shape). Half the change in each element's spin–orbit energy is Rb +0.0000, Na +0.0000, Mn +0.0134, Br +0.0103. That splits what two elements cause together equally between them, and would add up to the first part if second order were exact.", "Orbital moments are means over a site's atoms, projected on orthogonalised (Löwdin) atomic orbitals, in second variation, and positive where parallel to the atom's spin.", "The anisotropy field 2|K|/M would be 0.155 T and the hardness 0.81, but no field, magnetic hardness or energy product is given as a value, since K's sign isn't settled.", "The dipolar part is summed over the spin density of the run without spin–orbit coupling. It leaves out each atom's field on itself, taking an atom to be all the points that lie nearest to it. With touching spheres as the atoms, it would be −0.0010 meV per magnetic atom, in place of −0.0016.", "In its projected form, r²SCAN sees the spin density only along the direction that is being tested, so a tilt of the spins away from that direction has no exchange field.", "The finest k-mesh has 200 points, with a smearing of 0.05 eV. The directions are compared by their free energies at that smearing. The PAW data and the cutoff, of 528 eV, are the defaults of the DFT code.", "The remaining notes are on the crystal's structure and ground state.", "The magnetic order is undecided, since the lowest states are too close to rank with confidence. The spins lie 8.6 Å or more apart and hardly couple, so they would be paramagnetic at all but the lowest temperatures.", "The gap depends on the order: in r²SCAN+U+rVV10 and on the same k-points, another state, with opposed spins and no net moment, has a gap that is 0.14 eV wider."]}, "run_times": {"this_property": ["r²SCAN single point (15 atoms, 25 k-points, spin-polarised): 15 s on 4 vCPUs (Intel Xeon).", "NumPy and SciPy, dipolar sum over the spin density: 25 s on 4 vCPUs (Intel Xeon).", "r²SCAN single point with force-theorem magnetic anisotropy, continued from the converged state, 2 runs (15 atoms, 25 k-points, spin-polarised): 59 s and 2.0 min (200-point k-mesh for the non-self-consistent bands) on 4 vCPUs (Intel Xeon).", "Together these used 15 vCPU-minutes."]}}